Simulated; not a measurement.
{"formula": "SrCaPd2Ga4", "space_group": "Amm2", "property": "optical response and colour of a metal", "method": {"name": "r²SCAN", "program": "dft", "known_error": "In our tests on 21 metals, its reflectance near 633 nm missed the measured one by 4 percentage points in the median, but by 19 to 28 in copper, TiN and AuAl₂, and in an earlier test by 38 in VN."}, "notes": ["The spectrum is that of independent particles, without local fields or spin–orbit coupling. The free electrons' damping isn't calculated, but taken as 0.1 eV. The transitions between bands are smeared by 0.1 eV, and their lifetimes, which would smooth peaks and dips, are left out.", "A reflectance is a flat surface's at normal incidence, and the colour is that of its mirror reflection in daylight. They and ε are means over polarisations. The film is free-standing and has that mean ε, and the sunlight is AM1.5G. The sphere is far smaller than the wavelength, and a value for a range is a mean over photon energy.", "The lowest plasmon is taken as the first energy at which ε₁ rises through zero with an ε₂ under 2, or under 5 if that zero is sharp. The strongest peak of energy loss can lie far higher. Over 8 eV ε₁ often grazes zero, so the plasmon can be many eV wide, and another zero could have counted. Its energy hasn't been tested against measurement."], "values": {"unscreened_plasma_energy_of_free_electrons_eV": 4.81, "least_unscreened_plasma_energy_over_polarisations_eV": 4.15, "polarisation_of_plasmon_and_onset": "along a", "lowest_plasmon_eV": 12.68, "interband_onset_eV": null, "reflectance_percent": {"450 nm": 51, "550 nm": 49, "633 nm": 59, "650 nm": 61}, "permittivity_at_633_nm": {"ε1": -6.1, "ε2": 12}, "interband_ε2": {"0.5 eV": 46, "0.75 eV": 46, "1 eV": 33, "1.25 eV": 26, "1.5 eV": 18, "2 eV": 12, "3 eV": 9.5, "5 eV": 4.1}, "plasmonic_quality_−ε1/ε2_at_633_nm": 0.5, "colour_CIELAB": {"L*": 77, "a*": 7, "b*": 1, "C*": 7}, "sunlight_absorbed_by_an_opaque_piece_percent": 37, "daylight_through_a_10_nm_film_percent": 36, "width_of_hyperbolic_range_eV": 0.0, "absorption_of_a_small_sphere_in_water_um2_per_um3": {"400 to 700 nm": 23, "700 to 1350 nm": 5.4}, "mean_interband_ε2_from_800_to_2500_nm": 34}, "structure": {"cell": {"a": 7.235, "b": 4.248, "c": 10.699}, "sites": [["Sr", "2a", 0, 0, 0], ["Ca", "2b", 0.5, 0, 0.1183], ["Pd", "2a", 0, 0, 0.2762], ["Pd", "2b", 0.5, 0, 0.8421], ["Ga", "4c", 0.1964, 0, 0.7183], ["Ga", "4c", 0.312, 0, 0.3964]], "relaxed_in": "r²SCAN", "starting_structure": "a calculated one from the Open Quantum Materials Database"}, "ground_state": {"method": "r²SCAN", "program": "dft", "energy_above_hull_meV_per_atom": 41, "magnetic_order": "none"}, "notes_on_the_results": {"notes": ["The free electrons' plasma energy is 4.81 eV (5.2 along a, 5.0 along b and 4.1 along c). The plasmon is given for light polarised along a, where the crystal conducts best. With the transitions between bands, the lowest plasmon lies at 12.68 eV, where that polarisation's ε₁ rises through zero and ε₂, with the free electrons' part, is 0.76.", "For light polarised along a, the ε₂ of the transitions between bands is already over 1 at 0.3 eV, the lowest energy that is looked at, so no onset is given. A clear window, in which it stays under 1 just above the plasmon, is looked for only where the plasmon lies under 5 eV.", "At 633 nm, depending on the polarisation, it reflects 62% along a, 59% along b and 57% along c, a contrast of 5 points.", "The absorption of a small sphere of it in water has no strong, clear peak between 0.5 and 5 eV, but rises to 107 μm² per μm³ by 5 eV. The sphere's plasmon needs ε₁ near −3.5 and a small ε₂.", "From 5.45 eV to 6.70 eV, ε₁ is negative for one polarisation and positive for another, and that is the widest of several such stretches. But to count as hyperbolic it has to be larger in size than ε₂ in both, and no such range is 0.05 eV wide. Within that stretch it comes nearest at 6.28 eV, where ε is −0.94 + 3.6i along a, −1.3 + 3.9i along b and 1.2 + 4.1i along c."]}, "run_times": {"this_property": ["r²SCAN single point with independent-particle optics (8 atoms, 360 k-points, 124 bands, k·p interpolation between the k-points): 2.4 min on 4 vCPUs (AMD EPYC)."]}}